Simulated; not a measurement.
{"formula": "Ba6SrCa2", "space_group": "Fmmm", "property": "electric field gradients and quadrupole couplings", "method": {"name": "r²SCAN", "program": "dft", "known_error": "In our tests on 74 crystals, none a known magnet or with a U, 83 quadrupole couplings lay typically 10% from the measured ones, but small ones can be far off, and in four salts with nearly degenerate d orbitals Fe's Mössbauer splittings were mostly 1.6 to 3 times too large."}, "notes": ["The gradients are for atoms at rest. Vzz is the tensor's principal value of largest size. A coupling is the size of eQVzz/h, for the isotope's tabulated quadrupole moment Q (Stone, IAEA, INDC(NDS)-0833, 2021). A site's number counts its element's sites in the structure's order.", "The gradients are those of the magnetic state, whose order, uneven filling of the orbitals or slight distortion can give a site a gradient or an asymmetry that the structure's symmetry forbids. Where it makes a site's atoms differ, the largest is given. An NQR line leaves out the hyperfine field of that order, which would split it."], "caution": "Some of these results are doubtful; see the notes after them.", "values": {"sites": {"Ba1": {"Vzz_1e21_V_per_m2": 1.6, "asymmetry": 0.43, "Vzz_axis": "along a", "isotope": "137Ba", "quadrupole_coupling_size_MHz": 9.15, "highest_NQR_line_MHz": 4.72}, "Ba2": {"Vzz_1e21_V_per_m2": 0.96, "asymmetry": 0.35, "isotope": "137Ba", "quadrupole_coupling_size_MHz": 5.46, "highest_NQR_line_MHz": 2.78}, "Sr": {"Vzz_1e21_V_per_m2": -0.44, "asymmetry": 0.24, "isotope": "87Sr", "quadrupole_coupling_size_MHz": 3.26, "highest_NQR_line_MHz": 0.541}, "Ca": {"Vzz_1e21_V_per_m2": -0.1, "asymmetry": 0.76, "isotope": "43Ca", "quadrupole_coupling_size_MHz": 0.101, "highest_NQR_line_MHz": 0.02}}}, "structure": {"cell": {"a": 6.923, "b": 15.192, "c": 20.785}, "sites": [["Ba", "8h", 0, 0.3394, 0], ["Ba", "16m", 0, 0.1562, 0.1698], ["Sr", "4a", 0, 0, 0], ["Ca", "8i", 0, 0, 0.3377]], "relaxed_in": "r²SCAN", "starting_structure": "a calculated one from the Alexandria database"}, "ground_state": {"method": "r²SCAN", "program": "dft", "energy_above_hull_meV_per_atom": 23, "magnetic_order": "ferromagnetic", "kind_of_order_is_decided_in_this_method": false}, "notes_on_the_results": {"notes": ["At Sr and Ca, a coarser mesh of k-points may change the gradient by up to a quarter, or by 0.04 × 10²¹ V/m² where it is small.", "The remaining notes are on the crystal's structure and ground state.", "The magnetic order is undecided, since no order with opposed spins was tried. DFT often gives a metal weak moments that the real one lacks, so this one's may not be real."]}, "run_times": {"this_property": ["r²SCAN single point with electric field gradients, 2 runs (9 atoms, spin-polarised): 12 min (324 k-points) and 23 min (768 k-points) on 16 vCPUs (AMD EPYC)."]}}